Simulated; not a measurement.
{"material": "amorphous SiO₂/largely crystalline HfO₂ with an oxide layer of 75% Ho and 25% Gd", "family": "dipole layers between amorphous silica and largely crystalline hafnia", "design": {"dopant": "Ho", "codopant": "Gd", "share": 25}, "added_cations_1e14_per_cm2": {"Gd": 1.81, "Ho": 5.44}, "method": "Learned potentials made this structure. NEP89 quenched the two films, and PET-MAD relaxed them, and then, with every mass set to 25 u, melted the middle of the stack at 5000 K, held it at 3200 K for 4.5 ps, cooled it to 1400 K in 9 ps and then to 100 K, and relaxed it. r²SCAN in VASP at 420 eV (PAW, Γ point, dipole correction) then relaxed it for up to 12 steps, towards 0.12 eV/Å. Atoms tagged 0 stayed where the potentials put them, and those tagged 2 moved as one body. A threshold shift is the vacuum step of a blank, which is the same stack with a layer of HfO₂, less this stack's. The learned potential is poor for open 4f shells, so it melted Y in place of Gd, and only the DFT relaxation tells the two apart. There Gd is trivalent, with its 4f electrons held in the core, so their levels are left out of the gap. The learned potential is poor for open 4f shells, so it melted Y in place of Ho, and only the DFT relaxation tells the two apart. There Ho is trivalent, with its 4f electrons held in the core, so their levels are left out of the gap. Our DFT code has no PAW file of Eu, Gd or Yb with 4f in the core, so VASP calculated these cells. The undoped ones are our DFT code's.", "check_against_measurements": "This method missed its check: for six elements, differences between mean shifts were 0.32 V off, where 0.25 was allowed and predicting no change gives 0.44. That supports a large change's direction, and not its size. The other quantities are unchecked. Measured with Gd alone, in other stacks: about −0.35 V from a cap of unknown dose, though +0.11 V without the gate's silicon overlayer (Caraveo-Frescas et al., Applied Physics Letters, 2012). No measured shift was compared for Ho.", "limits": "There is no silicon channel, gate metal or fixed charge, and the layer was put at the interface by hand. The potentials have no explicit long-range electrostatics. PET-MAD's energies favour large dipoles more than r²SCAN's do, so it probably exaggerates differences between layers. The slab's free faces can set its gap. The melt's height is fixed by an assumed volume for each oxide, which the added thickness mostly repeats.", "note": "This is one small glass. Its step scatters from glass to glass by 0.6 to 1.2 V, depending on the layer, so only the mean of many is a prediction. A state's shares are of its weight inside VASP's PAW spheres, and another division would give other shares.", "caution": "Some of these results are doubtful; see the notes after them.", "zero_of_the_shifts": "The blank only adds HfO₂ to HfO₂, which should shift nothing, yet its vacuum step lies 0.26 ± 0.05 V from that of the stack with no layer, for an unknown cause. So the zero of these shifts is unsure by about that much, and those from the blank were mostly more negative than the measured ones. This layer's mean shift is negative from the blank and positive from the stack with no layer, so the calculation doesn't show which way it moves a threshold.", "threshold_shift_of_all_cells_V": {"mean": -0.245, "standard_error": 0.076, "cells": 127, "mean_from_the_stack_with_no_layer": 0.015}, "r2SCAN": {"vacuum_step_hafnia_less_silica_eV": -1.296, "slab_gap_eV": 4.248, "highest_filled_state_shares": {"O": 0.95, "Si": 0.0, "Hf": 0.02, "Ho": 0.01, "Gd": 0.02}, "lowest_empty_state_shares": {"O": 0.15, "Si": 0.0, "Hf": 0.84, "Ho": 0.0, "Gd": 0.0}, "threshold_shift_V": -0.292, "largest_force_left_eV_per_angstrom": 0.575, "dopants": {"Gd": {"effective_coordination_number": 5.83, "oxygen_bond_angstrom": 2.301, "share_of_its_oxygens_on_Si": 0.31, "share_of_its_oxygens_on_Hf": 0.77}, "Ho": {"effective_coordination_number": 5.17, "oxygen_bond_angstrom": 2.244, "share_of_its_oxygens_on_Si": 0.41, "share_of_its_oxygens_on_Hf": 0.78}}, "Si_O_Si_bridges": 41, "oxygens_on_one_Si": 14, "O_O_bonds": 0}, "structure_from_the_learned_potentials": {"cell_angstrom": [10.5, 10.5, 29.0], "elements": "O Si O O Si O O O O O O O Si Si O O Si Si O O Si O O O O O O Si Si O Si Si O Si Si Si O Si O O O Si Si O O O O O Si Si O O Si Si O O O O O O Si O O O O Si O O O O Si O O O O Hf O O Hf O O O O O O O Hf O O O O O O Hf O O O O Hf O O O Hf Hf O O Hf Hf O O O O O O O O Hf O Hf O Hf Hf O Hf O Hf O Hf O Hf Hf O Hf O O Hf O Hf Hf O O Hf O Hf Ho O O Ho O O O Ho O Ho Gd O Gd O O Ho O O Ho O", "tags": "11101010001001110000010010011111101100010101111100010010000101001011001012222211221111222121212211221211112221111112122212222121211121212221121111111111111111111111", "positions_angstrom": [[2.505, 5.515, 10.027], [1.244, 6.231, 15.441], [0.144, 1.277, 9.972], [10.174, 3.996, 5.154], [7.749, 1.57, 14.427], [6.128, 1.006, 5.632], [6.758, 3.636, 11.636], [4.032, 7.667, 8.255], [0.287, 7.834, 7.47], [8.171, 8.088, 7.82], [7.124, 0.484, 13.41], [9.475, 1.37, 5.545], [5.433, 10.312, 6.526], [3.186, 4.185, 9.443], [9.68, 9.158, 9.777], [7.022, 9.531, 11.143], [9.619, 8.668, 8.22], [2.504, 10.096, 6.788], [2.319, 4.42, 5.532], [2.261, 8.677, 5.986], [0.765, 8.012, 5.926], [6.724, 7.231, 9.851], [1.303, 0.606, 6.415], [10.314, 9.224, 5.315], [2.545, 9.689, 13.739], [5.412, 8.695, 6.209], [7.575, 3.194, 5.456], [2.021, 6.617, 11.105], [5.954, 8.349, 10.843], [4.649, 4.045, 10.089], [6.894, 4.25, 13.14], [9.366, 0.265, 10.132], [10.214, 3.976, 9.715], [4.936, 7.294, 6.951], [5.351, 2.964, 11.084], [0.647, 2.783, 10.364], [6.409, 2.52, 7.758], [6.594, 1.3, 8.82], [6.242, 6.45, 7.398], [2.161, 2.953, 9.78], [8.523, 5.543, 8.378], [7.914, 9.891, 12.464], [10.264, 0.127, 6.199], [8.095, 0.979, 9.394], [0.54, 6.309, 11.603], [5.714, 1.678, 10.134], [8.166, 5.266, 13.257], [5.466, 7.886, 12.361], [9.132, 2.937, 5.862], [0.816, 5.0, 5.786], [6.099, 10.469, 8.009], [2.232, 8.044, 10.306], [6.217, 2.586, 6.133], [9.75, 4.507, 8.252], [3.022, 6.576, 12.426], [9.269, 3.171, 7.467], [0.504, 5.069, 7.384], [4.152, 6.164, 6.075], [0.719, 6.55, 5.222], [4.619, 9.071, 10.212], [3.755, 4.588, 6.305], [4.376, 2.78, 12.332], [2.544, 9.824, 8.38], [3.454, 4.271, 7.869], [1.508, 5.13, 14.282], [7.463, 6.754, 8.391], [7.082, 3.019, 14.193], [9.206, 0.173, 11.78], [3.888, 0.28, 6.385], [4.923, 3.544, 5.807], [3.326, 8.684, 9.293], [9.679, 10.195, 7.662], [6.929, 0.949, 19.255], [2.811, 2.39, 21.826], [0.086, 2.382, 22.021], [4.215, 7.631, 22.316], [2.844, 0.633, 23.777], [8.095, 0.634, 23.777], [3.008, 2.337, 16.195], [8.825, 9.241, 18.112], [0.079, 5.878, 22.025], [8.089, 4.132, 23.792], [3.966, 6.203, 17.954], [5.669, 5.197, 13.62], [4.351, 2.312, 18.018], [4.947, 7.868, 15.198], [9.462, 4.129, 22.316], [2.839, 4.13, 23.786], [0.405, 0.627, 23.836], [3.754, 8.955, 17.752], [2.803, 5.876, 21.829], [9.014, 7.728, 20.161], [8.053, 5.876, 21.831], [8.042, 5.75, 19.659], [8.062, 2.392, 21.83], [0.086, 9.376, 22.017], [4.139, 7.604, 20.264], [7.046, 3.89, 19.156], [1.553, 2.381, 23.408], [8.092, 7.629, 23.782], [1.588, 0.008, 19.166], [5.651, 7.636, 23.846], [5.358, 7.614, 17.334], [9.821, 1.764, 16.325], [4.165, 3.914, 15.874], [9.55, 2.396, 18.237], [4.215, 4.133, 22.316], [6.804, 2.384, 23.413], [5.332, 9.381, 22.024], [1.585, 7.807, 19.715], [4.058, 0.56, 20.192], [1.617, 2.687, 17.608], [6.498, 6.367, 18.561], [4.04, 4.3, 20.053], [10.106, 3.612, 16.013], [0.401, 7.63, 23.841], [3.661, 8.073, 13.618], [5.655, 0.633, 23.838], [9.467, 7.627, 22.313], [5.648, 4.132, 23.845], [7.663, 9.59, 19.694], [4.221, 0.634, 22.312], [2.84, 7.629, 23.783], [6.799, 5.882, 23.416], [5.336, 2.385, 22.023], [8.257, 2.395, 19.716], [5.329, 5.884, 22.03], [0.152, 9.147, 19.217], [2.81, 9.38, 21.828], [2.801, 6.044, 19.655], [9.237, 7.512, 16.856], [9.324, 4.186, 20.204], [1.552, 9.377, 23.408], [10.188, 6.786, 15.24], [8.062, 9.38, 21.829], [0.242, 4.262, 17.924], [0.398, 4.128, 23.842], [9.472, 0.629, 22.311], [6.802, 9.381, 23.41], [1.481, 4.536, 19.484], [9.311, 0.368, 20.182], [1.548, 5.876, 23.412], [8.252, 8.618, 13.345], [3.212, 9.327, 19.683], [1.082, 1.08, 13.494], [3.896, 0.564, 16.084], [9.295, 5.892, 18.04], [5.166, 4.361, 18.092], [1.337, 5.639, 16.941], [2.333, 7.422, 15.152], [6.166, 9.136, 18.398], [6.899, 7.128, 14.06], [2.386, 2.498, 14.293], [5.631, 0.615, 17.434], [3.611, 4.283, 13.718], [7.634, 1.25, 16.051], [2.73, 2.373, 19.563], [0.506, 8.569, 17.3], [0.572, 2.945, 11.988], [2.257, 9.468, 16.163], [7.343, 7.477, 16.23], [0.935, 0.707, 15.729], [10.31, 4.885, 12.96], [9.386, 1.599, 14.253]]}, "structure_after_r2SCAN": {"cell_angstrom": [10.5, 10.5, 29.0], "elements": "O Si O O Si O O O O O O O Si Si O O Si Si O O Si O O O O O O Si Si O Si Si O Si Si Si O Si O O O Si Si O O O O O Si Si O O Si Si O O O O O O Si O O O O Si O O O O Si O O O O Hf O O Hf O O O O O O O Hf O O O O O O Hf O O O O Hf O O O Hf Hf O O Hf Hf O O O O O O O O Hf O Hf O Hf Hf O Hf O Hf O Hf O Hf Hf O Hf O O Hf O Hf Hf O O Hf O Hf Ho O O Ho O O O Ho O Ho Gd O Gd O O Ho O O Ho O", "tags": "11101010001001110000010010011111101100010101111100010010000101001011001012222211221111222121212211221211112221111112122212222121211121212221121111111111111111111111", "positions_angstrom": [[2.489, 5.499, 9.974], [1.467, 6.192, 15.322], [0.178, 1.279, 9.889], [10.174, 3.996, 5.154], [7.76, 1.57, 14.246], [6.128, 1.006, 5.632], [6.863, 3.555, 11.462], [4.032, 7.667, 8.255], [0.287, 7.834, 7.47], [8.171, 8.088, 7.82], [7.111, 0.492, 13.241], [9.475, 1.37, 5.545], [5.433, 10.312, 6.526], [3.188, 4.167, 9.434], [9.706, 9.161, 9.766], [7.063, 9.549, 11.013], [9.619, 8.668, 8.22], [2.504, 10.096, 6.788], [2.319, 4.42, 5.532], [2.261, 8.677, 5.986], [0.765, 8.012, 5.926], [6.722, 7.226, 9.822], [1.303, 0.606, 6.415], [10.314, 9.224, 5.315], [2.64, 9.642, 13.525], [5.412, 8.695, 6.209], [7.575, 3.194, 5.456], [2.014, 6.565, 11.091], [5.971, 8.386, 10.748], [4.621, 4.018, 10.151], [7.012, 4.222, 12.944], [9.394, 0.285, 10.057], [10.23, 3.974, 9.697], [4.936, 7.294, 6.951], [5.409, 2.89, 11.038], [0.659, 2.782, 10.322], [6.409, 2.52, 7.758], [6.594, 1.3, 8.82], [6.242, 6.45, 7.398], [2.18, 2.928, 9.756], [8.523, 5.543, 8.378], [7.949, 9.906, 12.34], [10.264, 0.127, 6.199], [8.108, 1.009, 9.36], [0.605, 6.155, 11.707], [5.668, 1.608, 10.086], [8.288, 5.218, 13.1], [5.543, 7.902, 12.254], [9.132, 2.937, 5.862], [0.816, 5.0, 5.786], [6.099, 10.469, 8.009], [2.195, 8.007, 10.288], [6.217, 2.586, 6.133], [9.75, 4.507, 8.252], [3.133, 6.547, 12.307], [9.269, 3.171, 7.467], [0.504, 5.069, 7.384], [4.152, 6.164, 6.075], [0.719, 6.55, 5.222], [4.596, 9.086, 10.188], [3.755, 4.588, 6.305], [4.535, 2.606, 12.32], [2.544, 9.824, 8.38], [3.454, 4.271, 7.869], [1.767, 5.041, 14.237], [7.463, 6.754, 8.391], [7.114, 3.031, 14.05], [9.247, 0.195, 11.698], [3.888, 0.28, 6.385], [4.923, 3.544, 5.807], [3.297, 8.668, 9.289], [9.679, 10.195, 7.662], [7.132, 0.788, 18.869], [3.042, 2.222, 21.37], [0.316, 2.214, 21.565], [4.446, 7.464, 21.86], [3.074, 0.465, 23.321], [8.326, 0.466, 23.322], [3.207, 2.263, 15.833], [9.004, 9.082, 17.708], [0.31, 5.71, 21.569], [8.32, 3.965, 23.336], [4.164, 6.036, 17.543], [5.786, 5.203, 13.33], [4.521, 2.193, 17.654], [5.122, 7.774, 14.946], [9.693, 3.961, 21.861], [3.07, 3.962, 23.331], [0.635, 0.459, 23.38], [3.992, 8.876, 17.361], [3.034, 5.708, 21.373], [9.249, 7.577, 19.734], [8.283, 5.708, 21.375], [8.205, 5.566, 19.252], [8.293, 2.224, 21.375], [0.317, 9.209, 21.561], [4.325, 7.422, 19.815], [7.24, 3.734, 18.77], [1.784, 2.213, 22.953], [8.323, 7.462, 23.326], [1.806, -0.188, 18.639], [5.882, 7.468, 23.39], [5.526, 7.457, 17.0], [9.944, 1.758, 15.965], [4.369, 3.82, 15.558], [9.74, 2.29, 17.866], [4.446, 3.965, 21.86], [7.035, 2.216, 22.957], [5.563, 9.213, 21.568], [1.784, 7.654, 19.311], [4.276, 0.371, 19.734], [1.745, 2.598, 17.154], [6.675, 6.202, 18.216], [4.247, 4.164, 19.623], [10.259, 3.628, 15.667], [0.632, 7.462, 23.385], [3.779, 8.05, 13.442], [5.886, 0.465, 23.383], [9.698, 7.46, 21.857], [5.879, 3.965, 23.389], [7.864, 9.443, 19.28], [4.452, 0.467, 21.856], [3.071, 7.461, 23.328], [7.03, 5.714, 22.96], [5.567, 2.217, 21.568], [8.42, 2.224, 19.296], [5.559, 5.716, 21.574], [0.338, 8.978, 18.81], [3.04, 9.212, 21.372], [2.966, 5.875, 19.192], [9.37, 7.36, 16.505], [9.548, 4.028, 19.753], [1.783, 9.209, 22.953], [10.385, 6.608, 14.959], [8.292, 9.212, 21.373], [0.383, 4.154, 17.657], [0.629, 3.96, 23.387], [9.703, 0.461, 21.855], [7.033, 9.213, 22.955], [1.686, 4.321, 19.163], [9.542, 0.213, 19.751], [1.779, 5.709, 22.957], [8.316, 8.644, 13.225], [3.393, 9.141, 19.269], [1.176, 0.958, 13.225], [3.999, 0.464, 15.758], [9.417, 5.728, 17.65], [5.372, 4.211, 17.707], [1.51, 5.63, 16.845], [2.5, 7.409, 14.993], [6.36, 8.96, 18.086], [7.013, 7.068, 13.798], [2.412, 2.41, 14.028], [5.664, 0.402, 17.182], [3.744, 4.279, 13.458], [7.7, 1.207, 15.853], [2.85, 2.211, 19.133], [0.664, 8.364, 16.935], [0.6, 2.904, 11.94], [2.344, 9.443, 15.907], [7.484, 7.278, 15.926], [0.916, 0.529, 15.369], [10.427, 4.734, 13.151], [9.386, 1.631, 13.988]]}, "notes_on_the_results": {"known_limit": "Where our DFT code holds a lanthanide's 4f shell in the core, it uses pslibrary's PAW files with an added f projector. That projector was set by agreement with VASP, so a repeat in VASP isn't wholly independent. "}, "run_times": ["melt and quench of 2 cells with the learned potential PET-MAD, 64 runs (164 atoms): 2,476 to 5,236 s each on 4 vCPUs (AMD EPYC, Intel Xeon).", "r²SCAN relaxation in VASP, 128 runs (164 atoms): 1,748 to 6,874 s each on 16 vCPUs (AMD EPYC, Intel Xeon).", "HSE06 single point in VASP, 4 runs (164 atoms): 1,313 to 2,103 s each on 16 vCPUs (AMD EPYC, Intel Xeon)."]}